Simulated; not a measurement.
{"formula": "Mg3Ni2Rh", "space_group": "P-3m1", "property": "plasma frequency and Fermi velocity", "method": {"name": "r²SCAN", "program": "The DFT code and BoltzTraP2 26.3.1", "known_error": "In our tests on 28 metals, its plasma frequencies missed the measured ones by 13% in the median and were mostly too high, most of all in the magnets Fe and FeSn, at 1.7 and 2.6 times the measured."}, "notes": ["BoltzTraP2 interpolated the bands from 2234 irreducible k-points. The sums over the Fermi surface are at 300 K, without spin–orbit coupling. The plasma frequency is Drude's, unscreened. All electrons are taken to have one mean free path λ, which isn't calculated. Correlations that make electrons heavier are left out."], "values": {"plasma_frequency_eV": 4.77, "rms_fermi_velocity_1e5_m_per_s": 8.02, "resistivity_times_mean_free_path_1e-16_ohm_m2": 17.7, "lowest_plasma_frequency_eV": 4.64, "highest_plasma_frequency_eV": 4.83, "resistivity_times_mean_free_path_along_best_axis_1e-16_ohm_m2": 17.2, "resistivity_times_mean_free_path_along_worst_axis_1e-16_ohm_m2": 18.7}, "structure": {"cell": {"a": 4.296, "c": 10.513}, "sites": [["Mg", "2c", 0, 0, 0.2485], ["Mg", "2d", "1/3", "2/3", 0.082], ["Mg", "2d", "1/3", "2/3", 0.5834], ["Ni", "1a", 0, 0, 0], ["Ni", "1b", 0, 0, 0.5], ["Ni", "2d", "1/3", "2/3", 0.8357], ["Rh", "2d", "1/3", "2/3", 0.3317]], "relaxed_in": "r²SCAN", "starting_structure": "a calculated one from the Alexandria database"}, "ground_state": {"method": "r²SCAN", "program": "dft", "energy_above_hull_meV_per_atom": 48, "magnetic_order": "none"}, "notes_on_the_results": {"notes": ["The plasma frequency is 4.83 eV in the ab plane and 4.64 along c, with a root mean square of 4.77. On their own k-mesh, these sums have 0.19 states per eV and atom at the Fermi level.", "The resistivity times λ is 17.2 × 10⁻¹⁶ Ω m² in the ab plane and 18.7 along c, with a harmonic mean of 17.7."]}, "run_times": {"this_property": ["r²SCAN single point with band energies (12 atoms, 243 k-points, bands at 68 k-points): 16 s on 4 vCPUs (AMD EPYC).", "r²SCAN single point with band energies, 9 runs (12 atoms, 243 k-points): from 9 s (bands at 119 k-points) to 26 s (bands at 1,117 k-points) on 16 vCPUs (AMD EPYC), summing to 2.6 min.", "BoltzTraP2, band interpolation and Boltzmann transport, 5 runs (12 atoms, 7 bands): from 7 s (68 irreducible k-points) to 33 s (2,234 irreducible k-points) on 4 vCPUs (Intel Xeon), summing to 69 s.", "Together these used 47 vCPU-minutes."]}}